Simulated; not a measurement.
{"formula": "Ga2Te5", "space_group": "Cc", "property": "electric field gradients and quadrupole couplings", "method": {"name": "r²SCAN+rVV10", "program": "dft", "known_error": "In our tests on 74 crystals, 83 quadrupole couplings of various elements lay typically 10% from the measured ones, and within 25% four times in five, though small ones can be far off."}, "notes": ["The gradients are for atoms at rest. Vzz is the tensor's principal value of largest size. A coupling is the size of eQVzz/h, for the isotope's tabulated quadrupole moment Q (Stone, IAEA, INDC(NDS)-0833, 2021). A site's number counts its element's sites in the structure's order.", "Spin–orbit coupling is left out, which can move the gradients at and beside Te. In our tests it moved some heavy elements' by next to nothing, and Bi's in Bi₂Se₃ by over half.", "The remaining notes are on the crystal's structure and ground state.", "Without spin–orbit coupling, a narrow gap in r²SCAN+rVV10 of a compound of Sb, Te, Hg or Tl can be too wide as well as too narrow."], "caution": "The crystal's structure or ground state is in some doubt; see the notes after the results.", "values": {"sites": {"Ga1": {"Vzz_1e21_V_per_m2": -4.17, "asymmetry": 0.19, "Vzz_axis": "towards a neighbouring Te", "isotope": "69Ga", "quadrupole_coupling_size_MHz": 17.2, "highest_NQR_line_MHz": 8.67}, "Ga2": {"Vzz_1e21_V_per_m2": -4.03, "asymmetry": 0.3, "Vzz_axis": "towards a neighbouring Te", "isotope": "69Ga", "quadrupole_coupling_size_MHz": 16.6, "highest_NQR_line_MHz": 8.45}, "Te1": {"Vzz_1e21_V_per_m2": -96.3, "asymmetry": 0.07}, "Te2": {"Vzz_1e21_V_per_m2": 12.3, "asymmetry": 0.1}, "Te3": {"Vzz_1e21_V_per_m2": -13.1, "asymmetry": 0.59}, "Te4": {"Vzz_1e21_V_per_m2": 12.7, "asymmetry": 0.38}, "Te5": {"Vzz_1e21_V_per_m2": -12.9, "asymmetry": 0.71}}}, "structure": {"cell": {"a": 4.163, "b": 16.073, "c": 13.542, "beta": 90.15}, "sites": [["Ga", "4a", 0, 0.0042, 0], ["Ga", "4a", 0.0011, 0.3869, 0.6572], ["Te", "4a", 0.0011, 0.3083, 0.0809], ["Te", "4a", 0.001, 0.2391, 0.731], ["Te", "4a", 0.0014, 0.0139, 0.1981], ["Te", "4a", 0.4987, 0.3558, 0.9294], ["Te", "4a", 0.4996, 0.1031, 0.9584]], "relaxed_in": "r²SCAN+rVV10", "starting_structure": "a calculated one from the Open Quantum Materials Database"}, "ground_state": {"method": "r²SCAN+rVV10", "program": "dft", "energy_above_hull_meV_per_atom": 8, "magnetic_order": "none"}, "notes_on_the_results": {"notes": ["By Löwdin's projections, Ga1's p orbital along the axis of Vzz holds 0.65 electrons, and the two across it 0.61 each on average; Ga2's p orbital along the axis of Vzz holds 0.64 electrons, and the two across it 0.60 each on average. These counts move charge from anions to cations, so they compare only between sites with like neighbours, and to about 0.03 electron. In our tests an imbalance of under 0.2 electron followed the gradient poorly.", "The remaining notes are on the crystal's structure and ground state.", "The crystal's structure is within 0.1 Å of space group Cmc2_1.", "The crystal lies 8 meV per atom above another structure of this formula, one from the Materials Project in space group I4/m."]}, "run_times": {"this_property": ["r²SCAN+rVV10 single point with electric field gradients (14 atoms, 96 k-points): 26 s on 16 vCPUs (AMD EPYC).", "r²SCAN+rVV10 single point (14 atoms, 96 k-points): 41 s on 16 vCPUs (AMD EPYC).", "Together these used 18 vCPU-minutes."]}}